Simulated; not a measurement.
{"formula": "LiAsSe2", "space_group": "Cc", "property": "band gap", "method": {"name": "HSE06, without phonons or spin–orbit coupling, but for the values that name the coupling", "program": "dft", "known_error": "In our tests on 150 semiconductors to which it gave 1 to 4 eV, HSE06 missed the measured gap by 0.3 eV on average, and was up to about 1 eV too narrow in ionic ones."}, "notes": ["HSE06's band edges were sought on its k-mesh, at points where the ground state's bands lie at or near their edges, and where its own levels pointed to a narrower gap. So a place that symmetry doesn't fix is usually taken from those bands, and is only rough.", "Coordinates of k are in the reciprocal axes of the conventional cell."], "caution": "The crystal's structure or ground state is in some doubt; see the notes after the results.", "structure": {"cell": {"a": 12.48, "b": 5.612, "c": 5.637, "beta": 112.72}, "sites": [["Li", "4a", 0, 0.2323, 0], ["As", "4a", 0.2155, 0.283, 0.6711], ["Se", "4a", 0.0136, 0.2634, 0.5193], ["Se", "4a", 0.2574, 0.2869, 0.2768]], "relaxed_in": "r²SCAN", "starting_structure": "a measured one from the Crystallography Open Database"}, "values": {"band_gap_eV": 1.28, "gap_type": "indirect", "valence_top_at": "near k = (0.39, 0.55, −0.37)", "conduction_bottom_at": "near k = (0.07, 0.52, −0.02)", "least_direct_gap_eV": 1.36, "least_direct_gap_at": "near k = (0.07, 0.52, −0.02)", "band_gap_with_spin_orbit_eV": 1.24}, "measured": ["The measured optical gap is 1.06 eV, at an unstated temperature, taken here to be of the form with space group Cc (Oxley et al., Journal of the American Chemical Society, 2022).", "A measured optical gap includes the effect of vibrations, which usually narrow it, by as much as 1 eV in the widest gaps. The exciton's binding lowers it too, and only some calculations include that. It can lie above a calculated one where the gap is indirect or forbidden, or where it is read from a Tauc plot, which depends on the kind of transition that is assumed.", "Measured: band gap 1.11 eV (powder)."], "ground_state": {"method": "r²SCAN", "program": "dft", "energy_above_hull_meV_per_atom": 0, "band_gap_eV": 0.92, "magnetic_order": "none"}, "notes_on_the_results": {"notes": ["The gap with spin–orbit coupling is HSE06's, less the 0.04 eV that the coupling takes from the gap in r²SCAN on this structure.", "The remaining notes are on the crystal's structure and ground state.", "Learned potentials relaxed some other structures of this formula and put them higher, and DFT didn't calculate them, so one may still be lower."]}, "run_times": {"this_property": ["HSE06 single point with band energies (8 atoms, 100 k-points, bands at 4 k-points): 28 s on 16 vCPUs (AMD EPYC).", "r²SCAN+SOC single point with band energies (8 atoms, 48 k-points, with a search for the band edges over many further k-points): 26 s on 16 vCPUs (AMD EPYC).", "Together these used 14 vCPU-minutes.", "Of these, the runs added for a study of the band edges with spin–orbit coupling (methods run: r²SCAN+SOC) used 6.9 vCPU-minutes.", "A calculation may also rest on runs that weren't added for it."]}}